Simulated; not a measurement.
{"material": "amorphous SiO₂/largely crystalline HfO₂ with an oxide layer of 75% Ta and 25% B", "family": "dipole layers between amorphous silica and largely crystalline hafnia", "design": {"dopant": "Ta", "codopant": "B", "share": 25}, "added_cations_1e14_per_cm2": {"B": 1.81, "Ta": 5.44}, "method": "Learned potentials made this structure. NEP89 quenched the two films, and PET-MAD relaxed them, and then, with every mass set to 25 u, melted the middle of the stack at 5000 K, held it at 3200 K for 4.5 ps, cooled it to 1400 K in 9 ps and then to 100 K, and relaxed it. r²SCAN at 500 eV (PAW, Γ point, dipole correction) then relaxed it for up to 12 steps, towards 0.12 eV/Å. Atoms tagged 0 stayed where the potentials put them, and those tagged 2 moved as one body. The undoped stacks' and crystalline oxides' values were calculated beforehand in the DFT code, with the same PAW files. A threshold shift is the vacuum step of a blank, which is the same stack with a layer of HfO₂, less this stack's.", "check_against_measurements": "This method missed its check: for six elements, differences between mean shifts were 0.32 V off, where 0.25 was allowed and predicting no change gives 0.44. That supports a large change's direction, and not its size. The other quantities are unchecked.", "limits": "There is no silicon channel, gate metal or fixed charge, and the layer was put at the interface by hand. The potentials have no explicit long-range electrostatics. PET-MAD's energies favour large dipoles more than r²SCAN's do, so it probably exaggerates differences between layers. The slab's free faces can set its gap. The melt's height is fixed by an assumed volume for each oxide, which the added thickness mostly repeats.", "note": "This is one small glass. Its step scatters from glass to glass by 0.6 to 1.2 V, depending on the layer, so only the mean of many is a prediction. A state's shares are as the DFT code divides it among the atoms, and another division would give other shares.", "zero_of_the_shifts": "The blank only adds HfO₂ to HfO₂, which should shift nothing, yet its vacuum step lies 0.26 ± 0.05 V from that of the stack with no layer, for an unknown cause. So the zero of these shifts is unsure by about that much, and those from the blank were mostly more negative than the measured ones. This layer's mean shift is negative from the blank and positive from the stack with no layer, so the calculation doesn't show which way it moves a threshold.", "threshold_shift_of_all_cells_V": {"mean": -0.189, "standard_error": 0.071, "cells": 127, "mean_from_the_stack_with_no_layer": 0.075}, "r2SCAN": {"vacuum_step_hafnia_less_silica_eV": 0.002, "slab_gap_eV": 3.47, "highest_filled_state_shares": {"Si": 0.0, "O": 0.95, "Hf": 0.05, "B": 0.0, "Ta": 0.0}, "lowest_empty_state_shares": {"Si": 0.01, "O": 0.35, "Hf": 0.01, "B": 0.0, "Ta": 0.63}, "threshold_shift_V": -1.919, "largest_force_left_eV_per_angstrom": 0.107, "dopants": {"B": {"effective_coordination_number": 2.67, "oxygen_bond_angstrom": 1.352, "share_of_its_oxygens_on_Si": 0.4, "share_of_its_oxygens_on_Hf": 0.2}, "Ta": {"effective_coordination_number": 4.43, "oxygen_bond_angstrom": 1.899, "share_of_its_oxygens_on_Si": 0.24, "share_of_its_oxygens_on_Hf": 0.38}}, "Si_O_Si_bridges": 45, "oxygens_on_one_Si": 6, "O_O_bonds": 0}, "structure_from_the_learned_potentials": {"cell_angstrom": [10.5, 10.5, 29.0], "elements": "Si Si O O Si O Si O O O O O Si O O O Si O O O O Si O O Si O O O O O Si O O O O O O Si O O Si O O O Si O O O O O O Si O Si O O O Si O Si Si O Si Si Si Si Si O Si O Si O O O O Hf O Hf O O Hf O O Hf Hf Hf O Hf Hf O Hf O O O O O O O O Hf Hf O O O Hf Hf O Hf O O O O O Hf O O Hf Hf O O O Hf O O O O O Hf O O O Hf Hf O O O O Hf Hf Hf O O O O O O O B O O O O O O O Ta O O Ta O O Ta O Ta O B O O Ta Ta", "tags": "11101100101010010100111100111001100011101110011100100000011110100000011022212222111112112111122221212221221222112112221111211121112221221121212111111111111111111111111111", "positions_angstrom": [[7.411, 8.416, 11.049], [9.742, 4.263, 11.275], [9.694, 7.403, 9.753], [8.092, 8.083, 7.494], [0.077, 2.403, 8.732], [1.696, 3.891, 19.645], [3.524, 4.917, 7.519], [3.116, 3.634, 6.575], [1.56, 9.884, 10.051], [4.098, 6.416, 5.028], [4.344, 3.3, 11.156], [0.769, 2.7, 5.598], [9.959, 7.415, 11.331], [2.774, 8.664, 5.998], [2.64, 6.227, 7.16], [7.7, 1.528, 9.469], [5.498, 5.743, 5.66], [10.423, 3.368, 10.105], [1.29, 6.825, 5.072], [4.812, 10.078, 5.592], [4.153, 9.323, 10.432], [4.383, 4.706, 10.367], [9.872, 3.66, 12.75], [3.185, 1.225, 10.157], [6.309, 0.128, 5.786], [5.06, 5.32, 7.166], [4.122, 10.195, 12.973], [3.962, 5.814, 11.468], [3.377, 4.679, 9.109], [6.863, 2.955, 7.229], [2.055, 2.389, 6.555], [5.208, 2.153, 8.941], [2.792, 9.644, 15.217], [10.346, 6.828, 7.413], [1.585, 2.335, 8.113], [8.13, 5.674, 8.507], [0.634, 8.365, 11.778], [8.818, 0.393, 9.903], [0.311, 8.75, 14.556], [6.619, 6.899, 5.604], [0.748, 10.001, 11.491], [10.034, 0.88, 8.91], [6.9, 7.095, 10.276], [3.594, 10.123, 8.027], [2.75, 7.057, 5.767], [8.262, 4.788, 10.927], [5.889, 4.822, 9.809], [7.934, 9.513, 9.955], [6.418, 1.572, 5.026], [9.166, 7.465, 5.172], [9.747, 0.176, 11.244], [3.431, 10.082, 6.42], [10.021, 4.987, 5.661], [7.791, 7.989, 5.886], [2.642, 0.963, 6.056], [6.151, 4.342, 5.052], [6.517, 0.387, 7.371], [3.468, 5.536, 12.993], [8.585, 7.853, 12.038], [3.077, 10.212, 9.584], [4.607, 1.908, 10.415], [9.66, 3.036, 7.582], [7.278, 5.574, 9.878], [9.029, 7.041, 8.333], [10.364, 6.546, 5.802], [6.956, 3.012, 5.596], [6.589, 1.735, 8.256], [8.534, 3.008, 5.199], [9.867, 3.431, 6.007], [1.352, 0.169, 12.795], [4.988, 9.964, 11.685], [7.341, 9.453, 5.333], [5.969, 7.349, 23.967], [8.361, 9.098, 21.96], [3.161, 0.348, 23.915], [5.603, 3.896, 18.711], [5.64, 2.099, 22.156], [9.778, 0.345, 22.445], [5.968, 0.349, 23.968], [3.112, 9.1, 21.958], [0.113, 7.504, 18.344], [4.051, 2.319, 18.353], [1.714, 7.059, 19.589], [2.786, 2.057, 19.915], [0.164, 3.731, 18.185], [7.112, 9.098, 23.545], [1.409, 9.102, 18.313], [8.112, 2.088, 19.833], [4.527, 7.349, 22.441], [4.924, 7.166, 16.664], [2.775, 9.022, 19.808], [1.63, 1.895, 18.003], [6.992, 7.302, 20.1], [5.64, 5.598, 22.155], [3.111, 2.1, 21.958], [0.719, 0.345, 23.971], [3.111, 5.602, 21.958], [4.812, 3.63, 16.379], [8.409, 3.85, 23.919], [8.227, 5.574, 19.804], [1.864, 5.596, 23.546], [5.968, 3.85, 23.969], [0.389, 9.097, 22.158], [4.246, 5.518, 18.491], [7.114, 5.598, 23.546], [1.864, 2.096, 23.545], [9.766, 5.543, 18.328], [7.113, 2.098, 23.546], [0.719, 3.847, 23.973], [3.159, 3.848, 23.914], [6.786, 5.557, 18.279], [4.197, 7.324, 20.35], [8.361, 2.1, 21.961], [5.488, 7.321, 18.684], [9.379, 9.125, 18.292], [3.161, 7.349, 23.917], [9.776, 7.346, 22.446], [4.528, 3.85, 22.441], [4.235, 0.457, 20.253], [6.645, 9.063, 18.3], [7.007, 3.872, 20.162], [2.925, 5.509, 19.915], [0.389, 5.596, 22.159], [6.987, 0.333, 20.083], [0.113, 6.479, 14.037], [9.519, 7.36, 20.227], [0.388, 2.097, 22.16], [5.515, 0.263, 18.589], [4.264, 3.782, 20.373], [10.042, 3.594, 16.061], [0.72, 7.346, 23.97], [1.865, 9.095, 23.544], [9.776, 3.846, 22.446], [0.357, 0.215, 16.468], [8.41, 7.349, 23.92], [8.41, 0.347, 23.918], [9.498, 0.332, 20.28], [8.059, 9.083, 19.841], [4.528, 0.35, 22.442], [0.215, 0.269, 18.519], [5.639, 9.099, 22.155], [9.518, 2.065, 18.323], [8.361, 5.601, 21.96], [4.887, 0.524, 16.636], [3.727, 6.854, 13.898], [0.268, 7.163, 16.344], [5.675, 9.08, 14.782], [0.256, 7.487, 15.064], [9.963, 1.264, 14.33], [4.194, 9.062, 18.496], [4.224, 4.272, 13.62], [1.882, 5.198, 12.994], [7.528, 3.19, 14.615], [5.586, 0.918, 11.225], [2.557, 1.632, 15.231], [2.936, 2.671, 16.754], [6.62, 2.12, 18.349], [6.246, 5.657, 14.628], [1.077, 10.469, 14.814], [6.249, 8.989, 11.975], [10.487, 5.827, 11.716], [5.63, 3.605, 14.715], [9.521, 3.817, 20.227], [4.405, 0.076, 14.894], [5.216, 1.841, 14.307], [0.72, 5.845, 13.063], [1.681, 0.365, 20.047], [1.934, 4.17, 16.889], [5.276, 7.233, 14.941], [9.384, 2.957, 14.509]]}, "structure_after_r2SCAN": {"cell_angstrom": [10.5, 10.5, 29.0], "elements": "Si Si O O Si O Si O O O O O Si O O O Si O O O O Si O O Si O O O O O Si O O O O O O Si O O Si O O O Si O O O O O O Si O Si O O O Si O Si Si O Si Si Si Si Si O Si O Si O O O O Hf O Hf O O Hf O O Hf Hf Hf O Hf Hf O Hf O O O O O O O O Hf Hf O O O Hf Hf O Hf O O O O O Hf O O Hf Hf O O O Hf O O O O O Hf O O O Hf Hf O O O O Hf Hf Hf O O O O O O O B O O O O O O O Ta O O Ta O O Ta O Ta O B O O Ta Ta", "tags": "11101100101010010100111100111001100011101110011100100000011110100000011022212222111112112111122221212221221222112112221111211121112221221121212111111111111111111111111111", "positions_angstrom": [[7.412, 8.379, 11.029], [9.7, 4.193, 11.302], [9.69, 7.386, 9.75], [8.092, 8.083, 7.494], [0.071, 2.385, 8.734], [1.682, 3.58, 19.702], [3.524, 4.917, 7.519], [3.116, 3.634, 6.575], [1.536, 9.822, 10.028], [4.098, 6.416, 5.028], [4.337, 3.242, 11.127], [0.769, 2.7, 5.598], [9.952, 7.351, 11.331], [2.774, 8.664, 5.998], [2.64, 6.227, 7.16], [7.695, 1.508, 9.468], [5.498, 5.743, 5.66], [10.403, 3.314, 10.122], [1.29, 6.825, 5.072], [4.812, 10.078, 5.592], [4.131, 9.261, 10.407], [4.386, 4.658, 10.367], [9.796, 3.595, 12.777], [3.154, 1.174, 10.146], [6.309, 0.128, 5.786], [5.06, 5.32, 7.166], [4.098, 10.044, 12.965], [3.996, 5.733, 11.507], [3.374, 4.676, 9.106], [6.863, 2.955, 7.229], [2.055, 2.389, 6.555], [5.193, 2.116, 8.928], [2.771, 9.45, 15.195], [10.346, 6.828, 7.413], [1.585, 2.335, 8.113], [8.13, 5.674, 8.507], [0.631, 8.295, 11.759], [8.818, 0.365, 9.891], [0.3, 8.591, 14.55], [6.619, 6.899, 5.604], [0.742, 9.931, 11.485], [10.019, 0.86, 8.88], [6.89, 7.063, 10.256], [3.594, 10.123, 8.027], [2.75, 7.057, 5.767], [8.235, 4.734, 10.911], [5.884, 4.78, 9.788], [7.932, 9.488, 9.941], [6.418, 1.572, 5.026], [9.166, 7.465, 5.172], [9.753, 0.136, 11.222], [3.431, 10.082, 6.42], [10.021, 4.987, 5.661], [7.791, 7.989, 5.886], [2.642, 0.963, 6.056], [6.151, 4.342, 5.052], [6.517, 0.387, 7.371], [3.466, 5.4, 13.018], [8.576, 7.799, 12.022], [3.054, 10.158, 9.58], [4.582, 1.846, 10.398], [9.66, 3.036, 7.582], [7.267, 5.543, 9.867], [9.029, 7.041, 8.333], [10.364, 6.546, 5.802], [6.956, 3.012, 5.596], [6.589, 1.735, 8.256], [8.534, 3.008, 5.199], [9.867, 3.431, 6.007], [1.361, 0.07, 12.788], [4.965, 9.881, 11.674], [7.341, 9.453, 5.333], [5.945, 7.026, 23.988], [8.337, 8.775, 21.981], [3.137, 0.026, 23.936], [5.605, 3.59, 18.752], [5.616, 1.776, 22.177], [9.754, 0.022, 22.466], [5.944, 0.027, 23.988], [3.088, 8.777, 21.979], [0.102, 7.21, 18.353], [4.038, 2.05, 18.356], [1.708, 6.741, 19.57], [2.781, 1.747, 19.939], [0.137, 3.438, 18.268], [7.089, 8.775, 23.566], [1.397, 8.81, 18.328], [8.09, 1.771, 19.859], [4.503, 7.026, 22.461], [4.975, 6.873, 16.664], [2.767, 8.713, 19.819], [1.614, 1.625, 18.02], [6.971, 6.988, 20.122], [5.616, 5.275, 22.176], [3.087, 1.777, 21.979], [0.695, 0.023, 23.992], [3.087, 5.279, 21.979], [4.789, 3.409, 16.376], [8.385, 3.527, 23.94], [8.217, 5.272, 19.824], [1.84, 5.273, 23.566], [5.944, 3.527, 23.99], [0.365, 8.775, 22.178], [4.248, 5.211, 18.509], [7.09, 5.275, 23.566], [1.84, 1.774, 23.566], [9.754, 5.254, 18.346], [7.089, 1.775, 23.567], [0.695, 3.524, 23.994], [3.136, 3.526, 23.934], [6.791, 5.241, 18.3], [4.176, 7.012, 20.36], [8.337, 1.777, 21.982], [5.481, 7.002, 18.706], [9.368, 8.829, 18.305], [3.137, 7.026, 23.937], [9.753, 7.024, 22.466], [4.504, 3.527, 22.462], [4.218, 0.147, 20.252], [6.641, 8.748, 18.313], [6.998, 3.562, 20.19], [2.916, 5.199, 19.935], [0.365, 5.274, 22.18], [6.963, 0.015, 20.1], [0.083, 6.341, 14.016], [9.504, 7.06, 20.236], [0.364, 1.774, 22.181], [5.513, -0.062, 18.608], [4.248, 3.47, 20.39], [10.018, 3.381, 16.1], [0.697, 7.024, 23.991], [1.842, 8.773, 23.565], [9.753, 3.524, 22.467], [0.337, -0.01, 16.48], [8.386, 7.026, 23.941], [8.386, 0.024, 23.939], [9.475, 0.015, 20.297], [8.052, 8.77, 19.86], [4.504, 0.027, 22.463], [0.198, -0.029, 18.548], [5.615, 8.777, 22.176], [9.502, 1.761, 18.355], [8.337, 5.278, 21.981], [4.902, 0.26, 16.643], [3.721, 6.691, 13.955], [0.224, 6.972, 16.33], [5.668, 8.879, 14.766], [0.228, 7.331, 15.063], [9.972, 1.12, 14.312], [4.181, 8.748, 18.5], [4.161, 4.097, 13.635], [1.87, 5.113, 12.931], [7.488, 2.961, 14.653], [5.542, 0.846, 11.212], [2.497, 1.426, 15.272], [2.903, 2.458, 16.803], [6.605, 1.81, 18.378], [6.254, 5.454, 14.533], [1.055, 10.319, 14.827], [6.248, 8.939, 11.948], [10.458, 5.754, 11.693], [5.589, 3.406, 14.714], [9.51, 3.51, 20.232], [4.39, -0.135, 14.907], [5.15, 1.65, 14.314], [0.705, 5.741, 13.038], [1.666, 0.067, 20.059], [1.92, 3.959, 16.99], [5.312, 7.023, 14.944], [9.351, 2.795, 14.542]]}, "run_times": ["melt and quench of 2 cells with the learned potential PET-MAD, 64 runs (170 atoms): 2,229 to 7,857 s each on 4 vCPUs (AMD EPYC, Intel Xeon).", "r²SCAN relaxation, 128 runs (170 atoms): 117 to 1,176 s each on 16 vCPUs (AMD EPYC, Intel Xeon).", "HSE06 single point, 4 runs (170 atoms): 427 to 1,407 s each on 16 vCPUs (AMD EPYC, Intel Xeon)."]}